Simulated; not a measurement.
{"title": "Electromigration: the electrons' wind on Al as it jumps into a vacancy of Al3Li", "method": "Plane-wave PAW DFT, at 570 eV with a Fermi–Dirac smearing of 0.1 eV and no spin–orbit coupling, in a cell of 128 sites at the cold lattice. r²SCAN relaxed this named jump's ends, from shaken starts, and its path, by a nudged elastic band of five images that also tried three routes to the side, and searched its start and top for lower electronic states. Other routes through the crystal weren't searched here. On a spline through that band, and with no further relaxation, 11 images (half of them by symmetry) gave self-consistent Hamiltonians on 4×4×4 k-points, which the program projected on s, p and d orbitals on 2×2×2. The highest energy is that of a parabola through the top three. The wind is from our own script, and not from that program. It sets each Hamiltonian into the infinite crystal, solves for the scattered waves at the Fermi level (broadened by 0.06 eV) to all orders, fills them as a current would with one relaxation time for all, and sums their work on the atom and its yielding neighbours. Between images it interpolates the Hamiltonians by a cubic, and takes more points of that wherever the force peaks. PBEsol, RPBE and LAK take the same path, scaled to each one's own volume of the crystal, and start from the same spin state. This is a jump in the bulk, whereas atoms in a thin line mostly move along its boundaries and faces. LAK's energies aren't given.", "our tests": "From cells of 64 sites to ones of 108 or 125, r²SCAN's K changed by 1 to 11% for the own atoms of Al, Cu and Mo, by 9 µΩ·cm (over half of a value near zero) for Rh's, and by 40% for Ni in NiAl. From about 100 sites to twice as many, it changed by 7% for that jump and by 4% for one of Al in CuAl2. Twice as many images changed it by 2% or less for Mn in Cu and Nb in Al3Nb, by 3 and 12 µΩ·cm (17% and nearly all, of values near zero) for Ir in IrAl and Rh in RhSi, and by 6 to 48% for Co in Cu, Rh, Ir, W and Co2Si, whose electronic state seems to switch on the way. A band of 11 images changed it by at most 5% in five crooked jumps, and twice the broadening raised Mo's by 11%. On unrelaxed jumps in PBEsol, a rough second route through the program's own linear response gave the force at the top within about 15% in Cu and Al and 35% in Mo. The single relaxation time is untested, and matters most where electrons and holes nearly cancel.", "lab check": "This method missed its lab check. Against 14 firmly measured effective charges times resistivities, nearly all in noble or simple metals, the main method had the wrong sign in 1 (sodium, whose cold cell distorted), and erred by a factor of 1.7 on average, with a wrong sign counted as tenfold. Against 14 less certain ones it had the wrong sign in 4, and the factor was 3.3. In transition metals its sign was wrong in 3 of 4. Most measurements include the direct force, and laboratories differ severalfold. We found none for Ru, Mo, Rh, Ir, W or a compound.", "host": {"formula": "Al3Li", "structure": "L12", "space group": "Pm-3m (221)", "a, b and c in r²SCAN, Å": [4.001, 4.001, 4.001]}, "jump": {"sites": "from the Al site to another", "length, Å": 2.83, "in units of a, b and c": [0.0, 0.5, 0.5], "its path, in r²SCAN": "With its copies this jump leads through the whole crystal."}, "result": {"about": "K is the current's work over the whole jump, divided by the jump's length, the charge e and the current density. It's negative where the atom is pushed along the electrons' flow, towards the anode, and K over the metal's resistivity is the wind's part of this jump's effective charge Z*. The field's direct force isn't in it. An element's measured Z* combines all the jumps that carry it through the crystal, and a solute's also has the flow of vacancies around it.", "the wind's coefficient K, in µΩ·cm, for a current along the jump": {"r²SCAN": -136, "PBEsol": -126, "RPBE": -134, "LAK": -140}, "K with the Fermi level 0.05 eV lower and higher, in r²SCAN": [-136, -136], "direction": "As calculated, with the current along the jump, the wind pushes it along the electrons' flow in each method, and their range is 10% of their mean.", "the size of its mean force at 10 MA/cm², in r²SCAN, eV/µm": 0.14, "the highest energy over the start, with no current, eV": {"r²SCAN": 0.74, "PBEsol": 0.64, "RPBE": 0.63}, "rates": {"about": "The common logarithm of (kT/h) exp(−E/kT), per second, for this jump once the vacancy is there, with the highest energy as E. The prefactor is assumed, so it may be a power of ten or two off. In our tests, larger cells changed such barriers by up to 7%, or by up to about 2.5 powers of ten at 105 °C.", "105 °C": {"r²SCAN": 3.0, "PBEsol": 4.4, "RPBE": 4.5}, "400 °C": {"r²SCAN": 7.6, "PBEsol": 8.4, "RPBE": 8.4}}}, "along the path, in r²SCAN": {"the atom's progress along the jump at each image, Å": [-0.02, 0.21, 0.48, 0.78, 1.1, 1.41, 1.73, 2.04, 2.35, 2.62, 2.85], "energy at each image, eV": [0.0, 0.07, 0.26, 0.5, 0.68, 0.74, 0.68, 0.5, 0.26, 0.07, 0.0], "K in each stretch between images, µΩ·cm": [-70, -84, -118, -168, -205, -206, -169, -118, -84, -69], "its nearest atoms in r²SCAN, Å": {"at the start": ["1 Al at 2.80", "3 Al at 2.81", "4 Li at 2.82", "2 Al at 2.83", "1 Al at 2.84"], "at the top": ["1 Al at 2.58", "1 Al at 2.59", "1 Li at 2.60", "1 Li at 2.61", "1 Al at 3.03", "1 Al at 3.04"]}, "the whole defect's resistivity, µΩ·cm per at.%": {"by our script, with Ziman's formula, along the jump": {"at the start": 6.7, "at the middle image": 7.68}, "at the start, as a mean over directions": {"by that formula": 6.59, "by the program's own solver, in r²SCAN": 6.37}}}, "series": ["The electrons' wind on the host atoms in conductors for wiring"], "structures, in r²SCAN": {"crystal": {"primitive vectors, Å": [[4.001, 0.0, 0.0], [0.0, 4.001, 0.0], [0.0, 0.0, 4.001]], "atoms, Å": ["Li 0 0 0", "Al 2.0005 2.0005 0", "Al 2.0005 0 2.0005", "Al 0 2.0005 2.0005"], "supercell, in primitive vectors": [[2, 2, 2], [-2, 2, -2], [-2, -2, 2]]}, "the jump's two sites, Å": [[2.0005, 2.0005, 0.0], [2.0005, 4.001, 2.0005]], "the atom and its nearest at the start, from its first site": ["Al -0.001 -0.038 0.013", "Al 0.002 -1.996 -1.992", "Al 0.001 -2.023 1.999", "Al -1.985 -0.035 2", "Al 1.99 -0.04 2.001", "Li 1.944 1.997 0.057", "Li -2.001 -2.021 -0.002", "Li -1.944 2 0.056", "Li 2.002 -2.02 -0.002", "Al -1.999 -0.004 -1.992", "Al 1.999 -0.005 -1.992", "Al 0.001 1.997 -1.962", "Al 0.002 -4.014 -0.004", "Al 0 -0.038 3.991", "Al -3.993 -0.004 0.001", "Al 3.993 -0.006 0.002", "Al 0 0.001 -3.991", "Al 0 4.037 0.012", "Li -1.944 2.001 3.946", "Li 1.945 1.998 3.947"], "the atom and its nearest at the top, from its first site": ["Al 0.005 0.998 1.021", "Al 2.139 -0.041 2.041", "Al -2.135 -0.038 2.039", "Li 2.163 2.02 -0.019", "Li -2.16 2.019 -0.02", "Al -0.002 3.879 0.076", "Al 0 1.921 -1.875", "Al 0.001 0.001 3.959", "Al 0 -1.956 1.999", "Li 1.97 2.002 3.949", "Li -1.969 2.005 3.948", "Li 1.97 -1.948 -0.004", "Li -1.969 -1.949 -0.005", "Al 2.012 3.995 1.999", "Al -2.015 4 1.999", "Al 2.012 0.004 -1.995", "Al -2.012 0.004 -1.995", "Al 0.003 4.02 3.984", "Al -0.001 -1.983 -2.022"]}, "run_times": ["r²SCAN relaxation of the perfect crystal (4 atoms): 8 s on 8 vCPUs (AMD EPYC).", "r²SCAN relaxations and nudged elastic band in the DFT code (127 atoms): 1,155 s on 16 vCPUs (AMD EPYC).", "r²SCAN single points along a jump, with their models in local orbitals, in the DFT code (127 atoms): 1,574 s on 32 vCPUs (Intel Xeon).", "PBEsol stresses of the perfect crystal, for its volume, in the DFT code (4 atoms): 7 s on 8 vCPUs (Intel Xeon).", "PBEsol single points along a jump, with their models in local orbitals, in the DFT code (127 atoms): 1,086 s on 32 vCPUs (AMD EPYC).", "RPBE stresses of the perfect crystal, for its volume, in the DFT code (4 atoms): 6 s on 8 vCPUs (Intel Xeon).", "RPBE single points along a jump, with their models in local orbitals, in the DFT code (127 atoms): 2,519 s on 32 vCPUs (Intel Xeon).", "LAK stresses of the perfect crystal, for its volume, in the DFT code (4 atoms): 9 s on 8 vCPUs (Intel Xeon).", "LAK single points along a jump, with their models in local orbitals, in the DFT code (127 atoms): 1,866 s on 32 vCPUs (Intel Xeon).", "r²SCAN residual resistivity in the DFT code (127 atoms): 156 s on 16 vCPUs (AMD EPYC)."]}